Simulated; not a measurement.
{"formula": "Ca3Ru", "space_group": "Cmcm", "property": "relaxed structure and formation energy", "method": {"name": "r²SCAN+rVV10", "program": "dft", "known_error": "On layered crystals in our tests, it missed measured formation enthalpies by 0.08 eV per atom and volumes by 1.9% on average. Its competing phases and elements may have used any of our builds. Put on one zero, their energies agreed within 0.13 meV per atom in nine of ten, but about one magnetic run in fifty ended in another state."}, "notes": ["A learned potential took the relaxation's first steps, and DFT finished it. No distortion of lower symmetry was looked for, except any that an order of spins or orbitals brings, so the crystal may be unstable against one.", "The hull is built from a list of measured and predicted phases of these elements, in the same method. Most of those were relaxed by a learned potential and then loosely by DFT, which in a few left the potential's cell as it was.", "In our tests the cohesive energies of 22 transition metals missed by 0.4 eV per atom on average, and a compound carries its elements' errors in proportion.", "The states at the Fermi level are averaged over about 0.1 eV.", "A label such as Ca1 counts that element's sites, in the structure's order.", "The formation energy is relative to fcc Ca and hcp Ru.", "Our list of phases has no other structure of this formula, so none was compared."], "caution": "Some of these results are doubtful; see the notes after them.", "structure": {"cell": {"a": 3.809, "b": 13.126, "c": 9.322}, "sites": [["Ca", "4c", 0, 0.0752, 0.25], ["Ca", "8f", 0, 0.3463, 0.0655], ["Ru", "4c", 0, 0.736, 0.25]], "relaxed_in": "r²SCAN+rVV10", "before_relaxation": {"source": "a calculated one from the Alexandria database", "space_group": "Cmcm", "cell": {"a": 3.869, "b": 12.975, "c": 9.417}, "sites": [["Ca", "4c", 0, 0.0748, 0.25], ["Ca", "8f", 0, 0.3474, 0.0651], ["Ru", "4c", 0, 0.7384, 0.25]]}}, "values": {"formation_energy_eV_per_atom": 0.149, "energy_above_hull_meV_per_atom": 149, "cohesive_energy_eV_per_atom": 3.19, "band_gap_eV": 0.0, "states_at_fermi_level_per_eV_per_atom": 0.56, "unenhanced_sommerfeld_coefficient_mJ_per_K2_per_mol_of_atoms": 1.32, "density_g_per_cm3": 3.15, "volume_Å3_per_atom": 29.13, "magnetic_order": "none", "dimensions_of_bonding": 2, "is_polar": false, "nearest_neighbours_Å": {"Ca–Ru": 2.84}, "neighbours": {"Ca1": "2 Ru at 2.84 Å (84° apart) and 4 Ca at 3.65 Å", "Ca2": "3 Ru (2 at 2.95 and 1 at 3.13 Å) and 7 Ca at 3.39 to 3.81 Å", "Ru": "8 Ca (2 at 2.84, 4 at 2.95 and 2 at 3.13 Å)"}, "shortest_distances_of_other_pairs_Å": {"Ru–Ru": 3.81}, "lowest_mixture_of_other_formulas": [{"formula": "Ca", "share_of_atoms": 0.75}, {"formula": "Ru", "share_of_atoms": 0.25}], "energy_above_that_mixture_meV_per_atom": 149}, "notes_on_the_results": {"notes": ["The strongest bonds, judged by their lengths, form layers, and the shortest contact between those is Ca–Ca at 3.95 Å.", "No lower state came from starting with parallel or opposed spins.", "The Ca–Ca contact of 3.95 Å isn't counted as a bond, but is at most 5% longer than the bonds in Ca metal, so the crystal's bonding may well be three-dimensional after all."]}, "run_times": {"relaxation_and_ground_state": ["The learned potential PET-MAD, first guess at the structure, which DFT may not use (8 atoms): 22 s on 4 vCPUs (AMD EPYC).", "r²SCAN+rVV10 single point, 5 runs (8 atoms): from 12 s (144 k-points, light settings) to 47 s (144 k-points, spin-polarised, light settings) on 4 vCPUs (Intel Xeon), summing to 2.6 min.", "r²SCAN+rVV10 single point, 4 runs: from 11 s (8 atoms, 432 k-points) to 36 s (16 atoms, 72 k-points, spin-polarised, light settings) on 16 vCPUs (Intel Xeon), summing to 76 s.", "r²SCAN+rVV10 relaxation (8 atoms, 160 k-points, 5 steps): 22 s on 16 vCPUs (Intel Xeon).", "r²SCAN+rVV10 single point with band energies (8 atoms, 240 k-points, bands at 168 k-points): 11 s on 16 vCPUs (Intel Xeon).", "Together these used 41 vCPU-minutes."]}}